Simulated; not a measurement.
{"formula": "Rh3Te2", "space_group": "Ibam", "property": "band gap", "method": {"name": "HSE06, without phonons or spin–orbit coupling", "program": "dft", "known_error": "In our tests HSE06 closed several narrow gaps, of up to 0.3 eV, and an optical one of 0.75 eV. A zero can also be false where the real crystal has a lower symmetry."}, "notes": ["The calculation keeps the crystal's symmetry, so it could miss a gap that needs orbitals or charges to order, or atoms to pair."], "structure": {"cell": {"a": 6.423, "b": 10.773, "c": 5.295}, "sites": [["Rh", "4a", 0, 0, 0.25], ["Rh", "8j", 0.1319, 0.3927, 0], ["Te", "8j", 0.2414, 0.15, 0]], "relaxed_in": "r²SCAN", "starting_structure": "a calculated one from the Alexandria database"}, "values": {"band_gap_eV": 0.0, "band_gap_with_spin_orbit_eV": null}, "ground_state": {"method": "r²SCAN", "program": "dft", "energy_above_hull_meV_per_atom": 32, "band_gap_eV": 0.0, "band_gap_with_spin_orbit_eV": 0.0, "magnetic_order": "none"}, "notes_on_the_results": {"notes": ["HSE06 with spin–orbit coupling wasn't run, since so plain a metal would have no gap with it either.", "The remaining notes are on the crystal's structure and ground state.", "Another structure of this formula, one from Alexandria in space group P2_1/m, lies 22 meV per atom below the crystal."]}, "run_times": {"this_property": ["HSE06 single point with band energies (10 atoms, 75 k-points, bands at 9 k-points): 46 s on 16 vCPUs (Intel Xeon).", "HSE06 single point (10 atoms, 75 k-points): 25 s on 16 vCPUs (Intel Xeon).", "Together these used 19 vCPU-minutes."]}}